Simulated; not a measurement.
{"formula": "Ba2MgIrO6", "space_group": "Fm-3m", "property": "electronic permittivity and Born charges", "method": {"name": "HSE06 perturbation theory, with the ions held, on the structure from r²SCAN, in its magnetic order and averaged over that order's domains", "program": "dft", "known_error": "In our tests of HSE06 on 15 magnetic insulators, beside four in which it gave no value or didn't finish, the electronic permittivity was typically 6% from the measured one, and no crystal's mean error was much over 10%, except in two compounds of Eu, whose values were 20 and 51% too high, but no tested crystal had a moment on a 4d or 5d metal."}, "notes": ["The indices and the reflectance, at normal incidence, hold well below the gap and above the vibrations, and the polarisability is by Clausius and Mossotti's relation.", "Tensors have x along a and y in the plane of a and b, and a Born tensor is that of the atom at its site's listed position, with a row for each direction of the field.", "The structure's stability wasn't tested in HSE06.", "The values leave out spin–orbit coupling.", "The remaining notes are on the crystal's structure and ground state.", "The magnetic orders were compared without spin–orbit coupling, which is strong on Ir, and can change which is lowest.", "r²SCAN can choose the wrong magnetic order, or give one to a crystal that really has none."], "caution": "Some of these results are doubtful; see the notes after them.", "values": {"electronic_permittivity": 5.18, "refractive_index": 2.28, "principal_refractive_indices": [2.276, 2.276, 2.276], "birefringence": 0.0, "reflectance_below_the_gap": 0.152, "electronic_polarisability_Å3_per_formula_unit": 18.3, "electronic_permittivity_tensor": [[5.18, 0, 0], [0, 5.18, 0], [0, 0, 5.18]], "born_charges_e": [{"site": "Ba", "mean": 2.75}, {"site": "Mg", "mean": 3.42}, {"site": "Ir", "mean": 5.83}, {"site": "O", "mean": -2.46, "tensor": [[-3.71, 0, 0], [0, -1.83, 0], [0, 0, -1.83]]}]}, "structure": {"cell": {"a": 8.08}, "sites": [["Ba", "8c", 0.25, 0.25, 0.25], ["Mg", "4a", 0, 0, 0], ["Ir", "4b", 0.5, 0.5, 0.5], ["O", "24e", 0.26, 0, 0]], "relaxed_in": "r²SCAN", "starting_structure": "a calculated one from the Alexandria database"}, "ground_state": {"method": "r²SCAN", "program": "dft", "energy_above_hull_meV_per_atom": 0, "magnetic_order": "antiferromagnetic"}, "notes_on_the_results": {"notes": ["Where the gap without exact exchange is narrow or closed, as it is here, HSE06's electronic permittivity can be far off.", "The remaining notes are on the crystal's structure and ground state.", "Without a U, the gap in r²SCAN of a compound with moments on an open d shell can be several times too narrow."]}, "run_times": {"this_property": ["HSE06 single point (20 atoms, 36 k-points, spin-polarised): 27 s on 16 vCPUs (AMD EPYC).", "HSE06 DFPT permittivity and Born charges with their ground state (20 atoms, 36 k-points, further k-points of its own for the field's response, spin-polarised): 4.2 min on 32 vCPUs (AMD EPYC).", "Together these used 2.4 vCPU-hours."]}}